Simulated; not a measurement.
{"formula": "LaIr2Si2", "space_group": "P4/nmm", "property": "electron–phonon coupling and superconductivity", "method": {"name": "Harmonic phonons and their coupling to the electrons by linear response in PBEsol, with spin–orbit coupling, and then the isotropic Eliashberg equations, with an assumed μ* of 0.13, the conventional value (arXiv:cond-mat/9604124), which we take at the phonons' root mean square energy", "program": "dft", "known_error": "In our tests on 11 heavy superconductors it gave 0.4 to 3.4 times the measured transition temperatures, and typically 0.8 times."}, "notes": ["The mesh of phonons stands for a supercell 12 Å wide. The electrons' smearing of 0.4 eV, with which the phonons were calculated, can hide a weak charge-density wave. For the sums over the Fermi surface, the phonons and their coupling were interpolated onto a much denser mesh.", "Our own script gets the gap at 0 K, which is Δ and not 2Δ, from the isotropic transition by Mitrović's fit, the coherence length from that gap, and the penetration depth from λ and the plasma energy, as means over directions for a crystal without defects.", "It's in PBEsol since we don't run r²SCAN's linear response with spin–orbit coupling.", "The remaining notes are on the crystal's structure and ground state.", "A real form can lie above another if it is made at high pressure or temperature. DFT can also misrank two forms, as r²SCAN puts rutile above anatase, and hcp Co above bcc."], "caution": "Some of these results are doubtful; see the notes after them.", "values": {"electron_phonon_coupling_lambda": 0.5, "lambda_by_the_element_that_moves": {"La": 0.11, "Ir": 0.27, "Si": 0.12}, "three_lowest_branches_share_of_lambda_percent": 32, "most_strongly_coupled_share_of_the_zone_that_gives_half_of_lambda_percent": 46, "superconducting_temperature_K": 1.0, "superconducting_temperature_at_other_mu_star_K": {"0.10": 1.7, "0.16": 0.53}, "superconducting_temperature_anisotropic_K": 1.1, "superconducting_temperature_by_mcmillans_formula_K": 1.2, "superconducting_temperature_by_allen_and_dynes_formula_K": 1.2, "superconducting_gap_meV": 0.15, "gap_spread_percent": 35, "london_penetration_depth_nm": 65, "coherence_length_nm": 390, "sommerfeld_coefficient_with_phonon_enhancement_mJ_per_K2_per_mol_of_formula_units": 8.4, "states_of_both_spins_at_fermi_level_per_eV_per_atom": 0.48, "plasma_energy_eV": 3.7, "root_mean_square_fermi_speed_1e6_m_per_s": 0.43, "coupling_weighted_logarithmic_mean_phonon_energy_meV": 14, "coupling_weighted_root_mean_square_phonon_energy_meV": 21, "lambda_times_mean_square_phonon_energy_meV2": 220, "phonon_energy_below_which_half_of_lambda_lies_meV": 13, "highest_phonon_energy_meV": 52}, "measured": ["The measured superconducting critical temperature is 1.24 K, by heat capacity, on a polycrystal (Vališka et al., arXiv:1205.6667, 2012).", "Another published value of the superconducting critical temperature is 1.56 K (quoted by Vališka et al., arXiv:1205.6667, 2012).", "The measured Sommerfeld coefficient is 8.1 mJ/K² per mole of formula units, from the heat capacity, on a polycrystal (Vališka et al., arXiv:1205.6667, 2012).", "A measured coefficient includes the enhancement of the electrons' mass by phonons and by spin fluctuations.", "Measured: Sommerfeld coefficient 1.62 mJ/(K² mol of atoms) (from the heat capacity, on a polycrystal)."], "structure": {"origin_choice": 2, "cell": {"a": 4.202, "c": 9.97}, "sites": [["La", "2c", 0.25, 0.25, 0.2565], ["Ir", "2a", 0.75, 0.25, 0], ["Ir", "2c", 0.25, 0.25, 0.6263], ["Si", "2b", 0.75, 0.25, 0.5], ["Si", "2c", 0.25, 0.25, 0.873]], "relaxed_in": "r²SCAN", "starting_structure": "a calculated one from the Materials Project"}, "ground_state": {"method": "r²SCAN", "program": "dft", "energy_above_hull_meV_per_atom": 22, "magnetic_order": "none"}, "notes_on_the_results": {"notes": ["The values aren't for the structure given, but for the one to which it relaxes again in PBEsol without spin–orbit coupling, where its volume is 1.9% smaller.", "The density of states is averaged over much less than 0.1 eV, and a mean over that range differs from it.", "The anisotropic transition temperature is from equations that let the gap vary over the Fermi surface, and follow the density of states away from the Fermi level. At a quarter of that temperature, the middle 90% of the states at the Fermi level have gaps of 0.13 to 0.19 meV, a spread of 35% of their mean.", "With an eighth of the points on the mesh for the Fermi surface, λ comes out within 1%, and the transition within 0.1 K. The full mesh's density of states is within 3% of the converged one. The phonons' own mesh wasn't refined. At q = (0, 0, 0.5), q = (0.5, 0, 0.5) and q = (0.5, 0.5, 0.5) in the reciprocal axes of the cell that is given, where a distortion would double the primitive cell, the phonons are merely interpolated, so an instability there could be missed.", "The remaining notes are on the crystal's structure and ground state.", "The crystal lies 22 meV per atom above another structure of this formula, a measured one (COD 1539359) in space group I4/mmm."]}, "run_times": {"this_property": ["PBEsol single point, 2 runs (10 atoms): 6 s (64 k-points) and 13 s (576 k-points) on 4 vCPUs (Intel Xeon).", "PBEsol relaxation (10 atoms, 256 k-points, 6 steps): 18 s on 4 vCPUs (Intel Xeon).", "PBEsol+SOC DFPT electron–phonon coupling with its ground state, Boltzmann resistivity and Eliashberg equations (10 atoms, 216 k-points, 8-point q-mesh, 4,096-point fine k- and q-mesh): 1.7 h on 60 vCPUs (Intel Xeon).", "Together these used 104 vCPU-hours."]}}